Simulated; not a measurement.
{"formula": "CeMgPdGe2", "space_group": "I-4m2", "property": "relaxed structure and formation energy", "method": {"name": "r²SCAN", "program": "dft", "known_error": "On alloys and other crystals with few anions or none in our tests, it missed measured formation enthalpies by 0.05 eV per atom and volumes by 1.5% on average. Its competing phases and elements may have used any of our builds. Put on one zero, their energies agreed within 0.13 meV per atom in nine of ten, but about one magnetic run in fifty ended in another state."}, "notes": ["A learned potential took the relaxation's first steps, and DFT finished it. No distortion of lower symmetry was looked for, except any that an order of spins or orbitals brings, so the crystal may be unstable against one.", "The hull is built from a list of measured and predicted phases of these elements, in the same method. Most of those were relaxed by a learned potential and then loosely by DFT, which in a few left the potential's cell as it was.", "In our tests the cohesive energies of 22 transition metals missed by 0.4 eV per atom on average, and a compound carries its elements' errors in proportion.", "The states at the Fermi level are averaged over about 0.1 eV.", "Our list of phases has no other structure of this formula, so none was compared.", "r²SCAN leaves the 4f electron of trivalent Ce at the Fermi level, which can make an insulator a metal. A partly filled 4f shell has several states in r²SCAN, and a calculation can end in one that is up to 0.1 eV per atom above the lowest.", "r²SCAN can give a metal moments that are too large, or that the real one lacks, and can choose the wrong order.", "The moment on Ce is the spin alone, without the orbital moment, which opposes the spin and is usually larger."], "caution": "Some of these results are doubtful; see the notes after them.", "values": {"formation_energy_eV_per_atom": -0.785, "energy_above_hull_meV_per_atom": 0, "cohesive_energy_eV_per_atom": 4.29, "band_gap_eV": 0.0, "states_at_fermi_level_per_eV_per_atom": 0.26, "unenhanced_sommerfeld_coefficient_mJ_per_K2_per_mol_of_atoms": 0.61, "density_g_per_cm3": 6.99, "volume_Å3_per_atom": 19.76, "magnetic_order": "antiferromagnetic", "kind_of_order_is_decided_in_this_method": false, "net_moment_μB_per_formula_unit": 0.0, "dimensions_of_bonding": 3, "is_polar": false, "nearest_neighbours_Å": {"Ge–Ge": 2.47, "Mg–Ge": 2.62, "Pd–Ge": 2.62, "Ce–Ge": 3.22}, "neighbours": {"Ce": "8 Ge at 3.22 Å, 4 Mg at 3.50 Å and 4 Pd at 3.50 Å", "Mg": "4 Ge at 2.62 Å, 4 Pd at 2.97 Å and 4 Ce at 3.50 Å", "Pd": "4 Ge at 2.62 Å, 4 Mg at 2.97 Å and 4 Ce at 3.50 Å", "Ge": "1 Ge at 2.47 Å, 2 Mg at 2.62 Å, 2 Pd at 2.62 Å and 4 Ce at 3.22 Å"}, "lowest_mixture_of_other_formulas": [{"formula": "Ce2PdGe3", "space_group": "P6/mmm", "share_of_atoms": 0.5, "formation_energy_eV_per_atom": -0.901, "structure_is_by_analogy": true}, {"formula": "Mg2Ge", "space_group": "Fm-3m", "share_of_atoms": 0.2, "formation_energy_eV_per_atom": -0.351, "structure_is_from": "the Materials Project"}, {"formula": "Ce2Pd3Ge5", "space_group": "Ibam", "share_of_atoms": 0.167, "formation_energy_eV_per_atom": -0.776, "structure_is_by_analogy": true}, {"formula": "MgPd", "space_group": "Pm-3m", "share_of_atoms": 0.133, "formation_energy_eV_per_atom": -0.717, "structure_is_from": "the Materials Project"}], "energy_above_that_mixture_meV_per_atom": -40}, "structure": {"cell": {"a": 4.2, "c": 11.203}, "sites": [["Ce", "2a", 0, 0, 0], ["Mg", "2c", 0, 0.5, 0.25], ["Pd", "2d", 0, 0.5, 0.75], ["Ge", "4e", 0, 0, 0.3897]], "relaxed_in": "r²SCAN", "before_relaxation": {"source": "a calculated one from the Alexandria database", "space_group": "I-4m2", "cell": {"a": 4.182, "c": 11.31}, "sites": [["Ce", "2a", 0, 0, 0], ["Mg", "2c", 0, 0.5, 0.25], ["Pd", "2d", 0, 0.5, 0.75], ["Ge", "4e", 0, 0, 0.3909]]}}, "notes_on_the_results": {"notes": ["The formation energy is relative to fcc Ce, hcp Mg, fcc Pd (ferromagnetic in r²SCAN, unlike the real metal; the moments lower that metal by about 10 meV per Pd atom) and diamond Ge.", "The relaxed crystal is itself among the listed phases, one from Alexandria.", "The magnetic order is undecided, since the lowest states are too close to rank with confidence.", "Its electrons could fill whole bands, but these overlap the next by at least 0.71 eV."]}, "run_times": {"relaxation_and_ground_state": ["The learned potential PET-MAD, first guess at the structure, which DFT may not use (5 atoms): 18 s on 4 vCPUs (AMD EPYC).", "r²SCAN single point, 2 runs (5 atoms): 10 s (400 k-points, light settings) and 12 s (100 k-points, spin-polarised) on 4 vCPUs (Intel Xeon).", "r²SCAN single point, 2 runs (10 atoms, spin-polarised): 16 s (576 k-points) and 20 s (288 k-points, light settings) on 16 vCPUs.", "r²SCAN relaxation (5 atoms, 400 k-points, spin-polarised, 5 steps): 3.2 min on 4 vCPUs (Intel Xeon).", "r²SCAN single point, 7 runs (spin-polarised): from 56 s (5 atoms, 392 k-points, light settings) to 3.5 min (5 atoms, 1,152 k-points) on 4 vCPUs (Intel Xeon), summing to 14 min.", "r²SCAN single point with band energies (10 atoms, 576 k-points, bands at 314 k-points, spin-polarised): 1.8 min on 16 vCPUs (Intel Xeon).", "Together these used 1.8 vCPU-hours."]}}